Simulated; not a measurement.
{"formula": "SrNi2Sn2", "space_group": "C2/m", "property": "optical response and colour of a metal", "method": {"name": "r²SCAN", "program": "dft", "known_error": "In our tests on 21 metals, its reflectance near 633 nm missed the measured one by 4 percentage points in the median, but by 19 to 28 in copper, TiN and AuAl₂, and in an earlier test by 38 in VN."}, "notes": ["The spectrum is that of independent particles, without local fields or spin–orbit coupling. The free electrons' damping isn't calculated, but taken as 0.1 eV. The transitions between bands are smeared by 0.1 eV, and their lifetimes, which would smooth peaks and dips, are left out.", "A reflectance is a flat surface's at normal incidence, and the colour is that of its mirror reflection in daylight. They and ε are means over polarisations. The film is free-standing and has that mean ε, and the sunlight is AM1.5G. The sphere is far smaller than the wavelength, and a value for a range is a mean over photon energy. The dip is the lowest clear local minimum from 390 to 750 nm, and its place is only rough.", "The lowest plasmon is taken as the first energy at which ε₁ rises through zero with an ε₂ under 2, or under 5 if that zero is sharp. The strongest peak of energy loss can lie far higher. Over 8 eV ε₁ often grazes zero, so the plasmon can be many eV wide, and another zero could have counted. Its energy hasn't been tested against measurement."], "structure": {"cell": {"a": 6.282, "b": 6.499, "c": 5.909, "beta": 116.96}, "sites": [["Sr", "2a", 0, 0, 0], ["Ni", "4h", 0, 0.2002, 0.5], ["Sn", "4i", 0.3825, 0, 0.7015]], "relaxed_in": "r²SCAN", "starting_structure": "a calculated one from the Alexandria database"}, "values": {"unscreened_plasma_energy_of_free_electrons_eV": 4.32, "least_unscreened_plasma_energy_over_polarisations_eV": 4.09, "polarisation_of_plasmon_and_onset": "none, as they are those of the mean ε", "lowest_plasmon_eV": 12.6, "interband_onset_eV": null, "reflectance_percent": {"450 nm": 37, "550 nm": 47, "633 nm": 53, "650 nm": 55}, "permittivity_at_633_nm": {"ε1": -4.9, "ε2": 12}, "dip_in_reflectance": {"wavelength_nm": 410, "reflectance_percent": 36}, "interband_ε2": {"0.5 eV": 32, "0.75 eV": 30, "1 eV": 25, "1.25 eV": 24, "1.5 eV": 20, "2 eV": 11, "3 eV": 8.5, "5 eV": 6.6}, "plasmonic_quality_−ε1/ε2_at_633_nm": 0.43, "colour_CIELAB": {"L*": 74, "a*": 2, "b*": 11, "C*": 11}, "sunlight_absorbed_by_an_opaque_piece_percent": 44, "daylight_through_a_10_nm_film_percent": 42, "width_of_hyperbolic_range_eV": 0.0, "absorption_of_a_small_sphere_in_water_um2_per_um3": {"400 to 700 nm": 24, "700 to 1350 nm": 7.1}, "mean_interband_ε2_from_800_to_2500_nm": 26}, "ground_state": {"method": "r²SCAN", "program": "dft", "energy_above_hull_meV_per_atom": 20, "magnetic_order": "none"}, "notes_on_the_results": {"notes": ["The free electrons' plasma energy is 4.32 eV (4.5 at 55° from a, 4.4 along b and 4.1 at 29° from c). The mean ε₁ first rises through zero at 2.56 eV, but with an ε₂ of 8.2 that is too damped to count as a plasmon. The lowest zero that is sharp, or has little loss, is the plasmon at 12.60 eV.", "The mean ε₂ of the transitions between bands is already over 1 at 0.3 eV, the lowest energy that is looked at, so no onset is given. A clear window, in which it stays under 1 just above the plasmon, is looked for only where the plasmon lies under 5 eV.", "At 633 nm, by axis, ε is −9.7 + 14i at 13° from a, −4.5 + 13i along b and −0.62 + 8.1i at 40° from c. Depending on the polarisation, the reflectance runs from 40 to 65%, a contrast of 24 points by the unrounded values.", "The absorption of a small sphere of it in water has no strong, clear peak between 0.5 and 5 eV, but rises to 69 μm² per μm³ by 5 eV. The sphere's plasmon needs ε₁ near −3.5 and a small ε₂.", "From 3.21 eV to 4.42 eV, ε₁ is negative for one polarisation and positive for another, and that is the widest of several such stretches. But to count as hyperbolic it has to be larger in size than ε₂ in both, and no such range is 0.05 eV wide. Within that stretch it comes nearest at 4.23 eV, where ε is −0.97 + 8.1i at 14° from a and 1.2 + 10i at 13° from c."]}, "run_times": {"this_property": ["r²SCAN single point with independent-particle optics (5 atoms, 600 k-points, 150-point k-mesh for the optics, 86 bands, k·p interpolation between the k-points): 79 s on 4 vCPUs (AMD EPYC)."]}}